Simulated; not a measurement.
{"formula": "Fe4IrGa", "space_group": "P4/mmm", "property": "magnetic ground state among collinear orders", "method": {"name": "r²SCAN", "program": "dft", "known_error": "On metals of V to Ni other than oxides and halides in our tests, it told rightly whether a magnet has a net moment or is an antiferromagnet in 82 of 96, made strong magnets' net moments 14% too large on average, and gave moments to 13 of 22 that have no magnetic order. Its competing phases and elements may have used any of our builds. Put on one zero, their energies agreed within 0.13 meV per atom in nine of ten, but about one magnetic run in fifty ended in another state."}, "notes": ["The moments are spins alone, and a site's is that within a sphere whose radius is about 0.4 of its atom's shortest bond.", "A label such as Fe1 counts that element's sites, in the structure's order.", "The values with spin–orbit coupling rest on a further run, with no atom moved and the spins started along c. All the others leave it out.", "Moments that are too large can reverse the polarisation's sign, as they do in iron.", "r²SCAN puts the magnetic metals Cr, Fe and Co too low in energy beside many of their compounds, so one that has been made can seem unstable, most of all where that element is among its competing phases.", "In our tests r²SCAN made most magnetic metals' net moments too large, a few by over half. A weak moment can be several times too large, and even a large one may not be real.", "The magnetic orders were compared without spin–orbit coupling, which is strong on Ir, and can change which is lowest."], "caution": "Some of these results are doubtful; see the notes after them.", "structure": {"cell": {"a": 3.013, "c": 8.319}, "sites": [["Fe", "2g", 0, 0, 0.3374], ["Fe", "2h", 0.5, 0.5, 0.1787], ["Ir", "1a", 0, 0, 0], ["Ga", "1d", 0.5, 0.5, 0.5]], "relaxed_in": "r²SCAN", "starting_structure": "a calculated one from the Alexandria database"}, "values": {"magnetic_order": "ferromagnetic", "kind_of_order_is_decided_in_this_method": true, "net_moment_μB_per_formula_unit": 11.62, "magnetisation_T": 1.79, "site_moments_μB": {"Fe1": 2.58, "Fe2": 3.06, "Ir": 0.85, "Ga": -0.11}, "spin_polarisation_at_fermi_level_percent": -33, "with_spin_orbit": {"sizes_of_spin_moments_μB": {"Fe": {"from": 2.58, "to": 3.04}, "Ir": 0.83}, "net_spin_moment_μB_per_formula_unit": 11.55}, "without_it_on_the_same_k_points": {"sizes_of_spin_moments_μB": {"Fe": {"from": 2.58, "to": 3.05}, "Ir": 0.85}, "net_spin_moment_μB_per_formula_unit": 11.58}, "list_of_orders": [{"order": "parallel spins", "energy_meV_per_magnetic_atom": 0}, {"order": "spins opposed in none of the Fe1–Fe2 pairs at 2.51 Å, all of the Fe1–Fe1 pairs at 2.71 Å and none of the Fe2–Fe2 pairs at 2.97 Å", "energy_meV_per_magnetic_atom": 30}, {"order": "spins opposed in none of the Fe1–Fe2 pairs at 2.51 Å, none of the Fe1–Fe1 pairs at 2.71 Å and all of the Fe2–Fe2 pairs at 2.97 Å", "energy_meV_per_magnetic_atom": 37}, {"order": "spins opposed in all of the Fe1–Fe2 pairs at 2.51 Å, none of the Fe1–Fe1 pairs at 2.71 Å and all of the Fe2–Fe2 pairs at 2.97 Å", "energy_meV_per_magnetic_atom": 405}]}, "ground_state": {"method": "r²SCAN", "program": "dft", "energy_above_hull_meV_per_atom": 79}, "notes_on_the_results": {"notes": ["By their coarse meshes of k-points, the list's energies can be several meV off.", "The polarisation is averaged over about 0.1 eV, and is negative since it favours the minority spin.", "This is the lowest state found from 27 collinear starts. The list's distances and energies, per Fe, are from rougher runs with fewer k-points, on the structure relaxed from parallel spins. With the two compared states relaxed and with the full k-points, the best other state lies 14.0 meV per Fe higher. The best other state turns over less often than the simplest orders do, as with two layers up and two down, or unevenly, as with one spin in four. Against parallel spins, the lowest of the simplest lies at +58 meV per Fe with the full k-points. The list leaves out further states, from +72 up.", "The best other state, which lay at +30 meV per Fe in the rougher runs, has relaxed into a structure that differs from the ground state's by a strain of up to 3.4% and shifts of up to 0.05 Å. A start with parallel spins that is relaxed from there reaches no clearly lower form."]}}